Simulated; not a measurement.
{"formula": "Ni2TiGa", "space_group": "Fm-3m", "property": "relaxed structure and ground state", "method": {"name": "PBE", "program": "VASP 6.6.1", "in_general": "The crystal is relaxed with density functional theory in VASP, a plane-wave PAW code, using PBE, a GGA functional, with spin. DFT starts from a learned potential's guess (PET-MAD or PET-OMat) where that lies near the starting structure, and from the starting structure too where the guess goes far. A few collinear magnetic orders are tried wherever a moment survives, and the relaxation keeps the starting symmetry unless such an order lowers it. All this is at 0 K, for perfectly ordered crystals, without zero-point energy, spin–orbit coupling, a Hubbard U or long-range dispersion forces. VASP gives the energies, forces and stresses, and our own optimiser moves the atoms and the cell, with the stress corrected for the finite cutoff."}, "values": {"volume_Å3_per_atom": 12.81, "density_g_per_cm3": 7.61, "formation_energy_eV_per_atom": -0.541, "band_gap_eV": 0.0, "magnetic_order": "none"}, "structure": {"cell": {"a": 5.896}, "sites": [["Ni", "8c", 0.25, 0.25, 0.25], ["Ti", "4a", 0, 0, 0], ["Ga", "4b", 0.5, 0.5, 0.5]], "relaxed_in": "PBE", "starting_structure": "a measured one from the Crystallography Open Database", "before_relaxation": {"space_group": "Fm-3m", "cell": {"a": 5.88}, "sites": [["Ni", "8c", 0.25, 0.25, 0.25], ["Ti", "4a", 0, 0, 0], ["Ga", "4b", 0.5, 0.5, 0.5]]}}, "measured": ["Measured at an unlisted temperature: a = 5.880 Å (Dopovidi Akademii Nauk Ukrains'koi RSR, page 1329, 1962; COD 1522461). The relaxed volume is 0.8% larger."], "notes_on_the_results": {"notes": ["Relaxed Ni₂TiGa: space group Fm-3m, 4 atoms in the primitive cell, 12.81 Å³ per atom, 7.61 g/cm³", "Neighbours: Ni has 4 Ga at 2.55 Å, 4 Ti at 2.55 Å and 6 Ni at 2.95 Å. Ti has 8 Ni at 2.55 Å and 6 Ga at 2.95 Å. Ga has 8 Ni at 2.55 Å and 6 Ti at 2.95 Å.", "Formation energy: −0.541 eV per atom, from ferromagnetic fcc Ni (space group Fm-3m), hcp Ti (space group P6_3/mmc) and α-Ga (space group Cmce).", "Magnetism: no moments. No lower state came from starting with parallel or opposed spins.", "Band gap (PBE): none, so it is a metal. The density of states at the Fermi level, averaged over about 0.1 eV, is 0.91 per eV per atom."]}, "run_times": {"this_calculation": ["VASP, PBE single point, 9 runs (light settings): from 14 s (4 atoms, 432 k-points) to 2.0 min (8 atoms, 216 k-points, spin-polarised) on 16 vCPUs, summing to 6.6 min.", "The learned potential PET-OMat, finite-difference Hessian to precondition DFT's relaxation, 2 runs (4 atoms): 7 s each on 4 vCPUs (Intel Xeon).", "VASP, PBE relaxation, 2 runs (4 atoms, 2 steps): 28 s (7×7×7 k-mesh) and 31 s (13×13×13 k-mesh) on 16 vCPUs (AMD EPYC).", "VASP, PBE single point with band energies (4 atoms, 1,024 k-points, bands at 96 k-points): 35 s on 16 vCPUs (AMD EPYC).", "Together these used 2.2 vCPU-hours."]}}